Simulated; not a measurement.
{"formula": "BaCaHfSnO6", "space_group": "F-43m", "property": "effective masses", "method": {"name": "r²SCAN without spin–orbit coupling or phonons, as the bare bands' conductivity masses, averaged over each edge's carriers at 300 K", "program": "The DFT code and BoltzTraP2 26.3.1", "known_error": "In our tests against HSE06 with spin–orbit coupling, r²SCAN's mean masses were 8% off for the electrons of 12 semiconductors and 13% off for the holes of nine, which were mostly too light."}, "notes": ["The distance to the next band is the least at one k-point, among the states within 0.1 eV of the edge.", "The remaining notes are on the crystal's structure and ground state.", "The gap in r²SCAN is typically 20 to 30% too narrow, by our tests."], "values": {"electron_mass_mₑ": 0.38, "electron_density_of_states_mass_mₑ": 0.37, "effective_density_of_conduction_states_at_300_K_per_cm3": 5.7e+18, "conduction_bottom_at": "Γ", "distance_to_the_next_conduction_band_eV": 0.36, "hole_mass_mₑ": 2.0, "hole_density_of_states_mass_mₑ": 6.1, "effective_density_of_valence_states_at_300_K_per_cm3": 3.8e+20, "valence_top_at": "Γ", "distance_to_the_next_valence_band_eV": 0.0}, "structure": {"cell": {"a": 8.205}, "sites": [["Ba", "4a", 0, 0, 0], ["Ca", "4b", 0.5, 0.5, 0.5], ["Hf", "4c", 0.25, 0.25, 0.25], ["Sn", "4d", 0.75, 0.75, 0.75], ["O", "24g", -0.0009, 0.25, 0.25]], "relaxed_in": "r²SCAN", "starting_structure": "a calculated one from the Alexandria database"}, "ground_state": {"method": "r²SCAN", "program": "dft", "energy_above_hull_meV_per_atom": 90, "magnetic_order": "none"}, "notes_on_the_results": {"notes": ["Three bands meet at the valence top, to within 5 meV."]}, "run_times": {"this_property": ["r²SCAN single point with band energies, 4 runs (10 atoms, 4×4×4 k-mesh): from 7 s (bands at 14 k-points) to 21 s (bands at 130 k-points) on 4 vCPUs (AMD EPYC), summing to 59 s.", "r²SCAN single point with band energies, 2 runs (10 atoms, 4×4×4 k-mesh, bands at 320 k-points): 12 to 15 s each on 16 vCPUs (AMD EPYC).", "BoltzTraP2, band interpolation and Boltzmann transport (10 atoms, 7 bands, 244 irreducible k-points): 13 s on 4 vCPUs (AMD EPYC).", "Together these used 12 vCPU-minutes."]}}